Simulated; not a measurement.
{"formula": "C40H26K2O8", "space_group": "C2/c", "property": "relaxed structure and formation energy", "method": {"name": "r²SCAN+rVV10", "program": "dft", "known_error": "On molecular and organic crystals with hydrogen in our tests, none with a Hubbard U, it put 14 formation energies 0.1 eV per atom below their measured enthalpies, and made volumes 5% too small, on average. Its competing phases and elements may have used any of our builds. Put on one zero, their energies agreed within 0.13 meV per atom in nine of ten, but about one magnetic run in fifty ended in another state."}, "notes": ["The hull is built from a list of measured and predicted phases of these elements, in the same method. Most of those were relaxed by a learned potential and then loosely by DFT, which in a few left the potential's cell as it was.", "The formation energy leaves out zero-point energy, which matters with so much hydrogen.", "An organic compound can lie far above the hull and still keep, since its bonds change only over high barriers.", "The groups are judged by their atoms' distances, and leave out bonds to metals.", "A label such as H1 counts that element's sites, in the structure's order.", "The formation energy is relative to bcc K, H₂ molecules, graphite and O₂ molecules.", "Our list of phases has no other structure of this formula, so none was compared.", "The gap in r²SCAN+rVV10 is typically 20 to 30% too narrow, by our tests."], "structure": {"cell": {"a": 34.844, "b": 6.861, "c": 5.947, "beta": 97.21}, "sites": [["K", "4e", 0, 0.2045, 0.25], ["H", "4e", 0, 0.6471, 0.25], ["H", "8f", 0.0801, 0.3902, 0.406], ["H", "8f", 0.1185, 0.0981, 0.0291], ["H", "8f", 0.1456, 0.394, 0.3087], ["H", "8f", 0.1852, 0.108, 0.94], ["H", "8f", 0.1976, 0.382, 0.2271], ["H", "8f", 0.2378, 0.1156, 0.8681], ["C", "8f", 0.0546, 0.2363, 0.7836], ["C", "8f", 0.0948, 0.2424, 0.724], ["C", "8f", 0.1031, 0.327, 0.5225], ["C", "8f", 0.1249, 0.1634, 0.8721], ["C", "8f", 0.1406, 0.3292, 0.4684], ["C", "8f", 0.1625, 0.1696, 0.82], ["C", "8f", 0.1714, 0.2503, 0.6157], ["C", "8f", 0.2113, 0.2498, 0.5572], ["C", "8f", 0.2202, 0.3234, 0.3499], ["C", "8f", 0.2424, 0.1758, 0.7053], ["O", "8f", 0.0308, 0.3613, 0.6767], ["O", "8f", 0.0453, 0.1203, 0.9269]], "relaxed_in": "r²SCAN+rVV10", "before_relaxation": {"source": "a measured one from the Crystallography Open Database", "space_group": "C2/c", "cell": {"a": 35.106, "b": 6.978, "c": 6.013, "beta": 96.49}, "sites": [["K", "4e", 0, 0.2037, 0.25], ["H", "4e", 0, 0.65, 0.25], ["H", "8f", 0.084, 0.3862, 0.4316], ["H", "8f", 0.1194, 0.102, 0.0053], ["H", "8f", 0.1466, 0.3893, 0.3386], ["H", "8f", 0.1823, 0.1147, 0.9193], ["H", "8f", 0.2006, 0.3744, 0.2504], ["H", "8f", 0.2372, 0.124, 0.8426], ["C", "8f", 0.0549, 0.2339, 0.7854], ["C", "8f", 0.0953, 0.2417, 0.7263], ["C", "8f", 0.1039, 0.3285, 0.5294], ["C", "8f", 0.1249, 0.1613, 0.8704], ["C", "8f", 0.1413, 0.3315, 0.4748], ["C", "8f", 0.1624, 0.1676, 0.8177], ["C", "8f", 0.1714, 0.2505, 0.6175], ["C", "8f", 0.2116, 0.2499, 0.558], ["C", "8f", 0.2206, 0.3235, 0.3535], ["C", "8f", 0.2421, 0.1759, 0.7026], ["O", "8f", 0.0312, 0.3539, 0.6772], ["O", "8f", 0.0457, 0.121, 0.9282]]}}, "values": {"formation_energy_eV_per_atom": -0.29, "energy_above_hull_meV_per_atom": 146, "cohesive_energy_eV_per_atom": 5.47, "band_gap_eV": 2.74, "gap_is_direct": false, "least_direct_gap_eV": 2.75, "density_g_per_cm3": 1.68, "volume_Å3_per_atom": 9.28, "magnetic_order": "none", "covalent_groups_of_non_metals_per_formula_unit": {"C20H14O4": 1, "C20H12O4": 1}, "dimensions_of_bonding": 3, "is_polar": false, "nearest_neighbours_Å": {"H–C": 1.08, "H–O": 1.21, "C–O": 1.24, "C–C": 1.38, "K–O": 2.7}, "neighbours": {"K": "8 O (6 at 2.70 to 2.85 and 2 at 3.21 Å) [2 more O at 3.85 Å]", "H1": "2 O at 1.21 Å (175° apart)", "H2, H3, H4, H5, H6 and H7": "1 C at 1.08 Å", "C1": "2 O at 1.24 and 1.30 Å (124° apart) and 1 C at 1.49 Å", "C2, C7 and C8": "3 C at 1.39 to 1.49 Å", "C3, C4, C5, C6, C9 and C10": "1 H at 1.08 Å and 2 C at 1.38 to 1.40 Å (C–C–C 120 to 122°)", "O1": "1 H at 1.21 Å, 1 C at 1.30 Å and 2 K at 2.84 and 3.21 Å", "O2": "1 C at 1.24 Å and 2 K at 2.70 and 2.85 Å"}, "shortest_distances_of_other_pairs_Å": {"K–C": 3.5}, "lowest_mixture_of_other_formulas": [{"formula": "C", "share_of_atoms": 0.461}, {"formula": "CH4", "space_group": "I-43m", "share_of_atoms": 0.263, "formation_energy_eV_per_atom": -0.258, "structure_is_from": "the Materials Project"}, {"formula": "H2O", "space_group": "R-3", "share_of_atoms": 0.138, "formation_energy_eV_per_atom": -1.067, "structure_is_from": "the Materials Project"}, {"formula": "K4(CO3)2·3H2O", "space_group": "C2/c", "share_of_atoms": 0.138, "formation_energy_eV_per_atom": -1.595, "structure_is_from": "the Materials Project"}], "energy_above_that_mixture_meV_per_atom": 146}, "measured": ["Measured at 100 K: a = 35.106 Å, b = 6.978 Å, c = 6.013 Å and β = 96.49° (Osipov et al., Acta crystallographica Section B, Structural science, crystal engineering and materials, 2024; COD 2312433). The relaxed volume is 3.6% smaller. In the measured cell, the relaxed fractional coordinates put every atom but H within 0.06 Å of its measured place, and every H within 0.20 Å. A measured place of H is often rough, above all where it was found with X-rays, which hardly see H and put it too near the atom that it is bonded to."], "notes_on_the_results": {"notes": ["DFT reaches this structure both by itself and after a learned potential has taken the relaxation's first steps. No distortion of lower symmetry was looked for, except any that an order of spins or orbitals brings, so the crystal may be unstable against one.", "No moments survive from a start with parallel spins.", "The band gap is indirect, from the zone-boundary point k = (0, 0, 0.5) to the zone-boundary point k = (0.5, 0.5, −0.5). The least direct gap lies at the zone-boundary point k = (0.5, 0.5, −0.5). Here k is in the reciprocal axes of the conventional cell."]}, "run_times": {"relaxation_and_ground_state": ["The learned potential PET-MAD, first guess at the structure, which DFT may not use (76 atoms): 65 s on 4 vCPUs (AMD EPYC).", "r²SCAN+rVV10 single point, 3 runs (76 atoms): from 18 s to 20 s (both of those: 20 k-points, spin-polarised) on 16 vCPUs (AMD EPYC), summing to 57 s.", "r²SCAN+rVV10 relaxation, 3 runs (76 atoms): from 14 s (20 k-points, 2 steps) to 35 s (20 k-points, 10 steps) on 16 vCPUs (AMD EPYC), summing to 71 s.", "r²SCAN+rVV10 single point with band energies, 2 runs (76 atoms, 20 k-points): 18 s (bands at 34 k-points) and 29 s (bands at 47 k-points) on 16 vCPUs (AMD EPYC).", "Together these used 51 vCPU-minutes."]}}